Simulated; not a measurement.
{"formula": "Cu2CdSiS4", "space_group": "Pmn2_1", "property": "point defect", "of": {"defect": "P on Si's site"}, "method": {"name": "r²SCAN supercell at one k-point, searched from several starting structures in PBEsol, corrected for its size, and set against HSE06's band edges", "program": "VASP 6.6.1, with our DFT code for the band edges and the permittivity, and pydefect 0.10.1 for the correction", "known_error": "Twenty donors' levels were 0.15 eV from measured ones on average, but the seven deeper than 0.1 eV were 0.4 off and the worst 1.4; formation energies were 0.5 eV off for Schottky and Frenkel pairs, nearly all in halides, and a like calculation of neutral oxygen vacancies was 0.8 eV off."}, "notes": ["Charges from +1 to −1 were calculated, in a supercell of 64 atoms whose images lie 11.8 Å apart. There, at one mean-value k-point, away from Γ, VASP relaxed nine defect structures with PBEsol, and then, with r²SCAN, the best at each charge that the defect held. A relaxation stops, often at its first step in the second functional, once it is predicted to gain under 4 meV more in the first or 8 meV in the second, and that gain is counted. One that runs out of steps may have up to 50 meV left. The size correction (after Kumagai and Oba) uses a static permittivity of 8.5 to 9.7 by axis.", "Only the nearest neighbours are listed, so longer bonds may be left out.", "The remaining notes are on the crystal's structure and ground state.", "r²SCAN puts Cu's and Ag's filled d levels too high, so such a compound's gap is typically 0.6 to 1.1 eV too narrow, and can close."], "caution": "Some of these results are doubtful; see the notes after them.", "values": {"host_band_gap_eV": 2.33, "stable_charges": [1, -1], "further_charges_may_be_stable": true, "transition_levels": [{"charges": "+1/-1", "above_valence_band_eV": 1.69, "below_conduction_band_eV": 0.64}], "formation_energy_with_fermi_level_at_valence_band_top_eV": {"+1": -0.21, "0": 1.52, "-1": 3.17}, "formation_energy_with_fermi_level_in_mid_gap_eV": 0.95, "growth_for_these_energies": {"favours_the_defect": "most", "chemical_potentials_from_elements_at_0_K_eV": {"P": -0.12, "Si": -1.44}, "in_equilibrium_with": ["solid Cd₄SiS₆ from the Materials Project", "solid CdS from the Materials Project", "solid Cu₂P₇ from the Materials Project", "solid Cu₃PS₄ from the Materials Project"]}, "capture_of_a_carrier": {"charge_before": -1, "captures": "hole", "zero_phonon_line_eV": 1.65, "relaxation_energy_eV": 0.63, "mean_phonon_energy_meV": 9, "huang_rhys_factor": 72.5, "classical_barrier_to_nonradiative_capture_eV": 0.41, "emission_peak_if_radiative_eV": 1.02, "emission_width_at_300_K_eV": 0.43}}, "structure": {"cell": {"a": 7.611, "b": 6.44, "c": 6.239}, "sites": [["Cu", "4b", 0.2484, 0.1752, 0], ["Cd", "2a", 0, 0.3468, 0.4969], ["Si", "2a", 0, 0.6809, 0.9934], ["S", "2a", 0, 0.359, 0.9042], ["S", "2a", 0, 0.7086, 0.3361], ["S", "4b", 0.2238, 0.8405, 0.8653]], "relaxed_in": "r²SCAN", "starting_structure": "a calculated one from the Materials Project"}, "ground_state": {"method": "r²SCAN", "program": "our DFT code", "energy_above_hull_meV_per_atom": 0, "magnetic_order": "none"}, "notes_on_the_results": {"notes": ["Aligned by the mean electrostatic potential, HSE06's valence-band top lies 0.75 eV below r²SCAN's, and its conduction-band bottom 0.14 eV above r²SCAN's, whose gap is 1.44 eV with the supercell's settings. Unless it is said below, a deep level stays put while those edges move, so its depth changes by that edge's shift.", "The level (+1/−1) takes more than one electron at once, but there the charge 0 lies 0.04 eV higher, so near that a negative U isn't shown.", "At a charge of +1, it has 4 S at 2.10 Å, where Si had 4 S at 2.14 Å. At a charge of −1, it has 3 S at 2.15 Å, where Si had 4 S at 2.14 Å, and lies 1.4 Å off the site.", "At a charge of −1 the defect can capture a hole from the valence-band top, which frees 1.65 eV. The atoms then move, by 9.1 amu^½ Å in mass-weighted distance, and give 0.63 eV to phonons, so the emission peaks at 1.02 eV. Of that relaxation, 0.06 eV is the correction for the cell's size, mostly for the ions' polarisation beyond it. The motion and its forces are only those within the cell. By the forces that set off that motion, the phonons' mean energy is 9 meV, and so the Huang–Rhys factor is 73. That makes the band 0.17 eV wide at half its height in the cold, and 0.43 eV at 300 K. The two states' parabolas cross 0.41 eV up, which is the classical barrier to capture without light. Any error in HSE06's gap passes into these energies. This capture is at the level (0/−1), 1.65 eV above the valence-band top and 0.68 eV below the conduction-band bottom. That isn't among the levels above, since the state at a charge of 0 misses being stable by 0.04 eV where it comes nearest. In that state, with one unpaired electron and 75% of the atoms' spin on one P and four S, it has 4 S at 2.22 Å, where Si had 4 S at 2.14 Å. Stiff modes rule the phonons' mean energy, so the Huang–Rhys factor is a lower bound. In our tests in GaN, this method's emission peaks were 0.15 to 0.9 eV too low.", "These further numbers aren't settled. At a charge of 0 the search for a trapped electron found one that is bound by 0.77 eV, but only 18% of it lies on its leading atom. The distortion that traps the electron costs 0.46 eV, so that its light would peak at 1.10 eV.", "With the Fermi level less than 0.21 eV above the valence-band top its energy is below zero, so it would form until it had pushed the Fermi level back."]}, "run_times": {"this_property": ["Our DFT code, r²SCAN single point (16 atoms, 36 k-points): 34 s on 4 vCPUs (Intel Xeon).", "Our DFT code, HSE06 single point with band energies (16 atoms, 54 k-points, bands at 1 k-point): 2.4 min on 16 vCPUs (Intel Xeon).", "Our DFT code, r²SCAN single point with band energies (16 atoms, 64 k-points, bands at 4 k-points): 17 s on 4 vCPUs (AMD EPYC).", "Our DFT code, r²SCAN DFPT Γ-point phonons, permittivity and Born charges with their ground state (16 atoms, 72 k-points, 72-point k-mesh for the density and further k-points of its own for the field's response): 86 s on 16 vCPUs (AMD EPYC).", "pydefect, finite-size charge corrections, 15 runs: 2 to 3 s each on 4 vCPUs, summing to 42 s.", "Its runs, timed or not, include those on the perfect crystal, and any on an element, but not those behind its hull of competing phases."]}}